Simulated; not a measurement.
{"formula": "Mo3Al", "space_group": "Pm-3n", "property": "relaxed structure and ground state", "method": {"name": "vdW-DF-cx", "program": "VASP 6.6.1", "in_general": "The crystal is relaxed with density functional theory in VASP, a plane-wave PAW code, using vdW-DF-cx, a nonlocal van der Waals functional, with spin. DFT starts from a learned potential's guess (PET-MAD or PET-OMat) where that lies near the starting structure, and from the starting structure too where the guess goes far. A few collinear magnetic orders are tried wherever a moment survives, and the relaxation keeps the starting symmetry unless such an order lowers it. All this is at 0 K, for perfectly ordered crystals, without zero-point energy, spin–orbit coupling or a Hubbard U. VASP gives the energies, forces and stresses, and our own optimiser moves the atoms and the cell, with the stress corrected for the finite cutoff."}, "structure": {"cell": {"a": 4.93}, "sites": [["Mo", "6c", 0.25, 0, 0.5], ["Al", "2a", 0, 0, 0]], "relaxed_in": "vdW-DF-cx", "starting_structure": "a calculated one from the Materials Project", "before_relaxation": {"space_group": "Pm-3n", "cell": {"a": 4.951}, "sites": [["Mo", "6c", 0.25, 0, 0.5], ["Al", "2a", 0, 0, 0]]}}, "values": {"volume_Å3_per_atom": 14.98, "density_g_per_cm3": 8.72, "formation_energy_eV_per_atom": -0.226, "band_gap_eV": 0.0, "magnetic_order": "none"}, "notes_on_the_results": {"notes": ["Relaxed Mo₃Al: space group Pm-3n, 8 atoms in the primitive cell, 14.98 Å³ per atom, 8.72 g/cm³", "Neighbours: Mo has 10 Mo (2 at 2.47 and 8 at 3.02 Å) and 4 Al at 2.76 Å. Al has 12 Mo at 2.76 Å [icosahedron].", "Formation energy: −0.226 eV per atom, from bcc Mo (space group Im-3m) and fcc Al (space group Fm-3m).", "Magnetism: no moments. No lower state came from starting with parallel spins.", "Band gap (vdW-DF-cx): none, so it is a metal. The density of states at the Fermi level, averaged over about 0.1 eV, is 0.41 per eV per atom."]}, "run_times": {"this_calculation": ["VASP, vdW-DF-cx single point, 4 runs (8 atoms): from 36 s (500 k-points) to 47 s (54 k-points, spin-polarised, light settings) on 16 vCPUs, summing to 2.7 min.", "The learned potential PET-OMat, finite-difference Hessian to precondition DFT's relaxation (8 atoms): 10 s on 4 vCPUs (Intel Xeon).", "VASP, vdW-DF-cx relaxation (8 atoms, 256 k-points, 3 steps): 71 s on 16 vCPUs (AMD EPYC).", "VASP, vdW-DF-cx single point with band energies (8 atoms, 500 k-points, bands at 44 k-points): 98 s on 16 vCPUs (AMD EPYC).", "Together these used 89 vCPU-minutes."]}}